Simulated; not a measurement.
{"formula": "Ni5Cu2Sb", "space_group": "I4/mmm", "property": "Bader charges", "method": {"name": "r²SCAN, with Bader's analysis of the density", "program": "our DFT code", "known_error": "In our tests on over 100 crystals, our DFT code's and VASP's mean charges of an element differed by 0.01 e in the median, and by about 0.3 e at most, in perchlorates, where our DFT code's match a calculation with all the electrons."}, "notes": ["A Bader charge is not an oxidation state: in a salt it's usually smaller, and in an alloy it also counts how the atoms share the space.", "Our own script averages the atoms' charges, and gives any maximum of the density on a bond between two like atoms of a non-metal or metalloid to those atoms.", "Electrons between the atoms, as in an electride, count as an atom's unless the density has a maximum there.", "The values leave out spin–orbit coupling."], "structure": {"cell": {"a": 3.718, "c": 13.535}, "sites": [["Ni", "2a", 0, 0, 0], ["Ni", "8g", 0, 0.5, 0.1307], ["Cu", "4e", 0, 0, 0.2484], ["Sb", "2b", 0, 0, 0.5]], "relaxed_in": "r²SCAN", "starting_structure": "a calculated one from the Alexandria database"}, "values": {"mean_charges_e": {"Ni": -0.08, "Cu": 0.02, "Sb": 0.36}, "mean_basin_volumes_Å3": {"Ni": 11.2, "Cu": 11.0, "Sb": 15.8}}, "ground_state": {"method": "r²SCAN", "program": "our DFT code", "energy_above_hull_meV_per_atom": 41, "magnetic_order": "none"}, "run_times": {"this_property": ["Our DFT code, r²SCAN single point with Bader charges (8 atoms, 1,125 k-points): 29 s on 4 vCPUs (AMD EPYC)."]}}